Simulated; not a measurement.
{"material": "amorphous Ho₀.₅Sr₀.₅O₁.₀₇N₀.₁₂ on GaN", "family": "amorphous insulators on GaN and silicon carbide", "design": {"channel": "GaN", "host": "Sr", "guest": "Ho", "share": 0.5, "nitrogen": 0.1}, "what": "one cell of amorphous Ho₀.₅Sr₀.₅O₁.₀₇N₀.₁₂", "formula": "Ho23Sr23N5O50", "method": "Quenched from the melt with the learned potential PET-MAD, which also gave the vibrations, and relaxed with its cell in r²SCAN (our DFT code). The gap with vibrations is from one snapshot, so its difference from the gap at rest is noisy. A gap is at Γ. It passes over one filled level for every 20 anions, and up to as many empty ones that are spread over fewer than ten atoms. The optical permittivity is from r²SCAN in VASP.", "check_against_measurements": {"summary": "Barriers for holes were compared with 18 photoemission values from three groups, mostly of simple oxides on GaN. A change of insulator within one group's values was 0.63 eV off, against 1.03 eV for predicting no change, but among the metal oxides alone it was hardly better than predicting no change. Barriers for electrons failed the same check (1.6 eV off, no better than no change), and oxynitrides, the interface's own dipole and the other properties are unchecked.", "properties": {"barrier for holes": {"bar": "missed, with an error in a change of 0.63 eV, where 0.5 was allowed and predicting no change gives 1.03", "least_change_taken_as_resolved": "0.65 eV"}}, "failed": {"barrier for electrons": "an error in a change of 1.63 eV, against a bar of 0.50 and 1.60 for predicting no change"}}, "known_limit": "Against 12 measured cases on GaN and SiC, ten of this method's conduction edges were within about 0.8 eV, as often high as low. MgO's was about 3 eV too low, and that of an oxide of Al and Ti 1.5 eV too high. So a change in the barrier for electrons between insulators was no better than predicting none. Where our DFT code holds a lanthanide's 4f shell in the core, it uses pslibrary's PAW files with an added f projector. That projector was set by agreement with VASP, so a repeat in VASP isn't wholly independent.", "caveats": ["The learned potential treated Ho as Y. DFT has Ho with its 4f shell in the core, so the edges leave out any 4f levels.", "By our own rule, a cell is partly crystallised if its cations' strongest Bragg peak is over half a perfect crystal's. Glassy ones have 0.15 to 0.4 of it, and some lie between.", "The hybrid's gaps of these glasses can miss those of real films by about 2 eV either way. Silica's is 9.9 eV against a measured 8.9 (Afanas'ev and Stesmans, 2000), and MgO's barriers on GaN are 2.3 eV for holes and 0.1 for electrons, against a measured 1.2 and 2.8 (Supardan and colleagues, 2019)."], "quench_ps": 13.8, "partly_crystallised": false, "density_g_cm3": 5.865, "optical_permittivity_zz": 3.536, "gap_ev": {"r2scan": 2.193, "hse06": 2.95, "dielectric_dependent_pbe0": 3.897, "dielectric_dependent_pbe0_with_vibrations": 3.652}, "cations": {"Ho": {"anions_around": 5.391, "median_bond_angstrom": 2.247}, "Sr": {"anions_around": 5.435, "median_bond_angstrom": 2.545}}, "largest_force_left_ev_angstrom": 0.026, "structure_from_learned_potential": {"lattice_angstrom": [[12.441, 0.0, 0.0], [0.0, 12.441, 0.0], [0.0, 0.0, 12.441]], "sites_fractional": [["Ho", 0.8644, 0.3666, 0.3787], ["Sr", 0.1416, 0.9625, 0.5081], ["Ho", 0.5796, 0.734, 0.1941], ["O", 0.4752, 0.3847, 0.3354], ["Sr", 0.9466, 0.2003, 0.6044], ["O", 0.8482, 0.1272, 0.7681], ["O", 0.3126, 0.9248, 0.5964], ["Ho", 0.3138, 0.7188, 0.2323], ["O", 0.5254, 0.0878, 0.0173], ["Sr", 0.1441, 0.9005, 0.0466], ["O", 0.6451, 0.5657, 0.2419], ["Ho", 0.7909, 0.6163, 0.3763], ["Sr", 0.3589, 0.1368, 0.9086], ["O", 0.7545, 0.8957, 0.8558], ["N", 0.7537, 0.2432, 0.2766], ["Ho", 0.7094, 0.4419, 0.5918], ["O", 0.3222, 0.9459, 0.9186], ["Ho", 0.4425, 0.0328, 0.6389], ["Ho", 0.0446, 0.1544, 0.8432], ["Ho", 0.1234, 0.2788, 0.3844], ["Sr", 0.5224, 0.5663, 0.418], ["Sr", 0.091, 0.6878, 0.353], ["O", 0.6334, 0.6598, 0.0456], ["O", 0.0776, 0.6182, 0.5445], ["O", 0.1461, 0.7523, 0.8786], ["O", 0.7826, 0.005, 0.3613], ["O", 0.7927, 0.8386, 0.6129], ["Sr", 0.6614, 0.5294, 0.8889], ["Ho", 0.7752, 0.5533, 0.1145], ["O", 0.5341, 0.4716, 0.599], ["Sr", 0.0643, 0.4665, 0.1775], ["Sr", 0.8555, 0.8545, 0.246], ["Ho", 0.7437, 0.7798, 0.9847], ["O", 0.7927, 0.2935, 0.5306], ["Sr", 0.215, 0.2617, 0.679], ["O", 0.891, 0.523, 0.2606], ["Ho", 0.1073, 0.1772, 0.1179], ["Ho", 0.6331, 0.3857, 0.2492], ["O", 0.0134, 0.3649, 0.4843], ["Ho", 0.3678, 0.7873, 0.4907], ["O", 0.4598, 0.7329, 0.3391], ["N", 0.9796, 0.0434, 0.1661], ["Ho", 0.8978, 0.9918, 0.0142], ["O", 0.3895, 0.1828, 0.702], ["O", 0.7568, 0.4321, 0.7547], ["O", 0.0802, 0.546, 0.0023], ["O", 0.1741, 0.4785, 0.7016], ["Sr", 0.6915, 0.1544, 0.4475], ["Ho", 0.9917, 0.6791, 0.9291], ["Sr", 0.2554, 0.6349, 0.9963], ["O", 0.9941, 0.268, 0.0035], ["N", 0.3259, 0.6308, 0.5596], ["Sr", 0.1128, 0.4033, 0.8816], ["Sr", 0.6719, 0.8741, 0.4612], ["Sr", 0.3954, 0.9812, 0.1035], ["O", 0.9068, 0.8122, 0.0471], ["O", 0.9972, 0.3126, 0.7569], ["Sr", 0.9661, 0.4759, 0.6547], ["Ho", 0.4581, 0.6185, 0.6805], ["O", 0.6839, 0.8759, 0.1245], ["O", 0.1963, 0.3045, 0.2142], ["O", 0.1855, 0.5053, 0.34], ["Sr", 0.4482, 0.2936, 0.5256], ["N", 0.7295, 0.394, 0.0734], ["O", 0.7043, 0.4516, 0.4041], ["O", 0.9179, 0.7443, 0.4023], ["O", 0.1987, 0.2329, 0.8763], ["Ho", 0.9359, 0.725, 0.5838], ["O", 0.8248, 0.6192, 0.9555], ["Ho", 0.6522, 0.8182, 0.7158], ["Ho", 0.9171, 0.1104, 0.3117], ["O", 0.5878, 0.6857, 0.8024], ["Ho", 0.3187, 0.4206, 0.261], ["N", 0.0293, 0.9914, 0.9055], ["Ho", 0.1699, 0.6629, 0.7143], ["O", 0.3421, 0.6583, 0.8076], ["O", 0.7791, 0.13, 0.0192], ["O", 0.522, 0.1019, 0.5029], ["Sr", 0.8302, 0.2971, 0.8593], ["O", 0.337, 0.5539, 0.1613], ["O", 0.9795, 0.282, 0.2575], ["Sr", 0.1866, 0.9253, 0.7778], ["O", 0.7023, 0.7565, 0.3248], ["O", 0.2357, 0.8142, 0.3771], ["O", 0.0623, 0.8393, 0.6372], ["O", 0.5363, 0.7604, 0.5814], ["Sr", 0.657, 0.0691, 0.1536], ["O", 0.1615, 0.7318, 0.1527], ["O", 0.82, 0.5769, 0.5488], ["Ho", 0.8443, 0.2646, 0.1148], ["O", 0.2359, 0.0736, 0.0953], ["O", 0.0999, 0.0942, 0.6825], ["Ho", 0.2068, 0.5027, 0.5211], ["O", 0.2623, 0.3258, 0.4882], ["O", 0.9901, 0.6425, 0.7552], ["O", 0.0492, 0.1251, 0.4288], ["Sr", 0.4455, 0.8027, 0.8998], ["O", 0.416, 0.788, 0.1077], ["Sr", 0.9114, 0.9461, 0.7378], ["Sr", 0.6614, 0.0684, 0.8673], ["O", 0.5481, 0.9533, 0.7534]]}, "structure_after_r2scan": {"lattice_angstrom": [[12.442, 0.02, 0.113], [0.02, 12.45, -0.18], [0.113, -0.18, 12.21]], "sites_fractional": [["Ho", 0.8628, 0.3676, 0.3789], ["Sr", 0.145, 0.9629, 0.5068], ["Ho", 0.5853, 0.7363, 0.198], ["O", 0.4718, 0.3852, 0.3302], ["Sr", 0.9463, 0.2007, 0.6003], ["O", 0.851, 0.1282, 0.7697], ["O", 0.3142, 0.9271, 0.5985], ["Ho", 0.3214, 0.7236, 0.2311], ["O", 0.5241, 0.084, 0.0252], ["Sr", 0.1429, 0.9045, 0.0476], ["O", 0.645, 0.5664, 0.2434], ["Ho", 0.7907, 0.6153, 0.3751], ["Sr", 0.3532, 0.1332, 0.9184], ["O", 0.7531, 0.8927, 0.8569], ["N", 0.7544, 0.2437, 0.2789], ["Ho", 0.7086, 0.4468, 0.5915], ["O", 0.3217, 0.9428, 0.9224], ["Ho", 0.4446, 0.0336, 0.6365], ["Ho", 0.0345, 0.1548, 0.842], ["Ho", 0.1236, 0.2825, 0.3797], ["Sr", 0.5181, 0.567, 0.4191], ["Sr", 0.101, 0.6814, 0.3532], ["O", 0.6353, 0.6579, 0.0468], ["O", 0.08, 0.6152, 0.5444], ["O", 0.1406, 0.7531, 0.8785], ["O", 0.789, 0.0076, 0.365], ["O", 0.7938, 0.8355, 0.6098], ["Sr", 0.6549, 0.532, 0.8868], ["Ho", 0.772, 0.55, 0.1122], ["O", 0.5347, 0.4721, 0.6049], ["Sr", 0.0578, 0.4569, 0.173], ["Sr", 0.8622, 0.8526, 0.249], ["Ho", 0.7451, 0.7773, 0.9848], ["O", 0.7911, 0.2983, 0.5335], ["Sr", 0.2131, 0.2531, 0.6794], ["O", 0.8837, 0.5134, 0.2565], ["Ho", 0.1058, 0.179, 0.108], ["Ho", 0.6342, 0.387, 0.2507], ["O", 0.0097, 0.3631, 0.4829], ["Ho", 0.3701, 0.7863, 0.4931], ["O", 0.465, 0.7382, 0.3413], ["N", 0.9819, 0.0448, 0.1632], ["Ho", 0.8972, 0.9887, 0.016], ["O", 0.3883, 0.1806, 0.7045], ["O", 0.7609, 0.4367, 0.7536], ["O", 0.0748, 0.5488, 0.0024], ["O", 0.1713, 0.4842, 0.7049], ["Sr", 0.6927, 0.157, 0.4507], ["Ho", 0.9879, 0.6792, 0.93], ["Sr", 0.2487, 0.6371, 0.9943], ["O", 0.9892, 0.2751, 0.0031], ["N", 0.3333, 0.624, 0.5474], ["Sr", 0.1132, 0.4019, 0.8817], ["Sr", 0.6697, 0.8789, 0.4629], ["Sr", 0.3933, 0.9837, 0.1167], ["O", 0.908, 0.8107, 0.0436], ["O", 0.9989, 0.3133, 0.7545], ["Sr", 0.9639, 0.4759, 0.6557], ["Ho", 0.4566, 0.6223, 0.6796], ["O", 0.688, 0.8739, 0.128], ["O", 0.1968, 0.3052, 0.2025], ["O", 0.1794, 0.4897, 0.3421], ["Sr", 0.4465, 0.2948, 0.5219], ["N", 0.7268, 0.3909, 0.0713], ["O", 0.7015, 0.4528, 0.4051], ["O", 0.9244, 0.7345, 0.3982], ["O", 0.1904, 0.2263, 0.8849], ["Ho", 0.9367, 0.7217, 0.5812], ["O", 0.824, 0.616, 0.9543], ["Ho", 0.6533, 0.8183, 0.7153], ["Ho", 0.9207, 0.1145, 0.3108], ["O", 0.5871, 0.6881, 0.8022], ["Ho", 0.3162, 0.4206, 0.255], ["N", 0.029, 0.995, 0.9064], ["Ho", 0.1619, 0.6673, 0.7135], ["O", 0.3404, 0.6634, 0.8066], ["O", 0.7797, 0.1257, 0.0234], ["O", 0.5202, 0.0997, 0.4964], ["Sr", 0.8287, 0.3046, 0.8598], ["O", 0.333, 0.557, 0.1626], ["O", 0.9802, 0.2801, 0.2557], ["Sr", 0.1873, 0.9265, 0.7787], ["O", 0.7092, 0.7577, 0.326], ["O", 0.2419, 0.8133, 0.3788], ["O", 0.0657, 0.8348, 0.6349], ["O", 0.5351, 0.7604, 0.5834], ["Sr", 0.6584, 0.0672, 0.1609], ["O", 0.1705, 0.7411, 0.1528], ["O", 0.8226, 0.5755, 0.5466], ["Ho", 0.8413, 0.2635, 0.1143], ["O", 0.2379, 0.0778, 0.0964], ["O", 0.0969, 0.0917, 0.6809], ["Ho", 0.2086, 0.4991, 0.5244], ["O", 0.2596, 0.3214, 0.4906], ["O", 0.984, 0.649, 0.7526], ["O", 0.0538, 0.1281, 0.4246], ["Sr", 0.4473, 0.8031, 0.9059], ["O", 0.4264, 0.7923, 0.1119], ["Sr", 0.9128, 0.9442, 0.7363], ["Sr", 0.6629, 0.0681, 0.8702], ["O", 0.5568, 0.9598, 0.7434]]}, "run_times": ["r²SCAN and HSE06 on the channel's crystal in our DFT code (4 atoms): 11 s on 16 vCPUs (Intel Xeon).", "melt, quench and vibrations of the glass with PET-MAD, 6 runs (101 atoms): 872 to 2,084 s each on 4 vCPUs (AMD EPYC, Intel Xeon).", "r²SCAN relaxation of the glass in our DFT code, 6 runs (101 atoms): 338 to 835 s each on 16 vCPUs (AMD EPYC, Intel Xeon).", "levels of the glass in our DFT code, once with HSE06 and twice with dielectric-dependent PBE0, 6 runs (101 atoms): 311 to 2,455 s each on 16 vCPUs (AMD EPYC, Intel Xeon).", "melt and quench of the insulator on the channel with PET-MAD, 10 runs (282 atoms): 1,030 to 6,044 s each on 16 vCPUs (AMD EPYC, Intel Xeon).", "r²SCAN relaxation of the stack in our DFT code, 10 runs (372 atoms): 423 to 3,792 s each on 16 vCPUs (AMD EPYC, Intel Xeon)."]}